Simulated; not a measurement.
{"formula": "MgRuIrSi", "space_group": "F-43m", "property": "Mössbauer parameters", "of": {"nucleus": "99Ru"}, "method": {"name": "r²SCAN", "program": "dft", "known_error": "In our tests its isomer shifts missed 11 measured ones by 0.06 mm/s on average, of a range of 1.9."}, "notes": ["The parameters are for atoms at rest. Velocities are for the γ ray of 89.4 keV.", "The isomer shift is against Ru metal, from the density at the nucleus by a straight line that is fitted to the measured shifts of 11 sites. Four of those are complex ions, which we calculated in salts of our own choice.", "The values leave out spin–orbit coupling."], "values": {"sites": {"Ru": {"isomer_shift_mm_per_s": -0.55, "quadrupole_coupling_mm_per_s": 0}}}, "structure": {"cell": {"a": 5.955}, "sites": [["Mg", "4a", 0, 0, 0], ["Ru", "4c", 0.25, 0.25, 0.25], ["Ir", "4d", 0.75, 0.75, 0.75], ["Si", "4b", 0.5, 0.5, 0.5]], "relaxed_in": "r²SCAN", "starting_structure": "a calculated one from the Alexandria database"}, "ground_state": {"method": "r²SCAN", "program": "dft", "energy_above_hull_meV_per_atom": 21, "magnetic_order": "none"}, "notes_on_the_results": {"notes": ["By Löwdin's projections, Ru's d orbitals hold 7.79 electrons. These counts move charge from anions to cations, so they compare only between sites with like neighbours, and to about 0.03 electron."]}, "run_times": {"this_property": ["r²SCAN single point with electric field gradients, 2 runs (4 atoms): 11 s (19×19×19 k-mesh) and 23 s (27×27×27 k-mesh) on 4 vCPUs (AMD EPYC).", "r²SCAN single point (4 atoms, 16×16×16 k-mesh): 10 s on 4 vCPUs (AMD EPYC).", "Together these used 2.9 vCPU-minutes."]}}